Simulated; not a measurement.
{"step": "N2H4* → NH2NH* + H*", "covered_by": "acac*, 4 in the cell, or 2.5 a nm²", "abbreviations": {"acac": "acetylacetonate, C5H7O2"}, "face": "Ru(0001)", "about": "Part of a network of reactions for the thermal atomic layer deposition of Ru on itself. The slab was cut from the crystal at rev-vdW-DF2's lattice (a = 2.711, c = 4.276 Å), and is 6.4 Å thick, with its lowest 50% of atoms held. In rev-vdW-DF2's tests of this slab with Cl, CO and an adatom, a finer k-mesh than the energies' moved an energy of adsorption by up to 0.01 eV (0.5%), a wider cell (where the site was the same) by 0.01 eV (0.6%), and more held layers by 0.07 eV (3.3%), where the percentages are of those energies' mean size.", "method": "Plane-wave PAW DFT in our DFT code. rev-vdW-DF2 made the structures and vibrations, from starts that learned potentials proposed, and r²SCAN+rVV10, optB88-vdW and RPBE are single points on those structures. optB88-vdW is close kin to rev-vdW-DF2, so their agreement shows little. RPBE has no dispersion, so it binds large fragments too weakly, to the slab and to each other. A star marks what is adsorbed. Energies are electronic, with no zero-point energy unless they say so. PET-MAD ran with D3 dispersion. The slab is Ru100, with its lowest 50 atoms held, in a cell of 1.59 nm² by 25 Å, with a dipole correction. Its k-mesh is 2×2 shifted for structures and 3×3 shifted for energies, which are extrapolated from a Gaussian smearing of 0.2 eV. Each energy had a search for lower electronic states. rev-vdW-DF2's also tested for a magnet, and the other methods have spin only where it found one. In a bond or a structure the slab's atoms are marked (s) and the layer's (l), and z is from the slab's highest atom under the layer alone. Atoms count as bonded within 1.22 times the sum of their covalent radii plus 0.1 Å, and hollows of different stacking aren't told apart. Wavenumbers are with the slab held still, so by the reduced mass the stretch of a bond to one of its atoms is too low, by up to about half where that atom is much the lighter. The layer is held still too, so the stretch of a heavy atom's bond to one of its light atoms can be several times too low. The layer's copies are spectators, and whatever the equation names is added to them. Every structure has that same count, which stay whole on the slab but are arranged anew, and its energy is taken against the layer alone, as its own search arranged it, which needn't be the lowest way. What is added can squeeze the spectators into the rest of a small cell, which can cost more than on a wide face at this coverage. Only a metal atom that is added, bare or in a complex, may bond to spectators, and not if one of its ligands is their like. Any other bond to one counts as another species, and so as another step. Whether such a layer would form, or last at a process's temperature, isn't tested here. Each reactant and product is at its lowest found, in a cell of its own with the whole layer.", "the_layer_alone_in_rev-vdW-DF2": {"copies_by_their_bonds": {"C to 1 Ru (×2); O to 1 Ru (×2)": 2, "C to 1 Ru (×3); O to 1 Ru; O to 2 Ru": 1, "C to 1 Ru; H to 1 Ru (×2); O to 1 Ru (×2)": 1}}, "search": "The learned potential PET-MAD began 18 scans and 40 guesses with the bonds half made, tried tops in 112 further arrangements of the spectators, and refined the lowest. DFT tried 2 of its lowest paths, and a lower one may exist. Moves between sites, of the spectators too, are taken to be faster than the step.", "known_errors": ["Against 15 barriers of small molecules on Ru, Rh, Ir and NiAl, derived from measurements (three are those of functionals that match molecular beams, one of them RPBE), the mean absolute error was 0.41 eV (46% of the mean size) in rev-vdW-DF2, 0.50 (55%) in r²SCAN+rVV10, 0.35 (39%) in optB88-vdW and 0.16 (18%) in RPBE. On average rev-vdW-DF2 put the 7 from the gas 0.56 eV (77%) too low, the 5 splittings on the surface 0.29 eV (31%) too low and the 3 recombinations 0.28 eV (22%) too high. In rev-vdW-DF2, 29 differences between them of over 0.2 eV (0.87 on average) were 58% off, and 86% had the right sign. So rev-vdW-DF2 missed our pass mark (0.2 eV and 25%, with differences under 50% off and 85% right in sign). RPBE met it. Trends between faces are barely tested. No measured case had a halogen, a precursor or a large ligand, or was on Mo or a silicide.", "That check is of clean faces. Among spectators only two values were checked, water's binding among O on Ru and CO's barrier to burning among O on Rh (with 0.44 of a layer, against the measured 0.5), and the mean absolute error was 0.18 eV (20% of the mean size) in rev-vdW-DF2, 0.33 (37%) in r²SCAN+rVV10, 0.18 (21%) in optB88-vdW and 0.27 (30%) in RPBE. These are too few for a pass.", "A lower arrangement may exist. A fragment that is no step's reactant has seldom had such a start.", "Of 161 random states and tops on covered faces, a search twice as long from another seed found one lower by over 0.1 eV for 29 (18%), by 1.12 eV at most, and only a higher one for 25. It found one for 1 of the 2 that had none.", "In 14 random cases with no spin in the narrower cells, VASP's r²SCAN+rVV10 gave the saddles' heights over their two ends within 0.008 eV of this program's on average (1.0% of their mean size), and 0.04 eV at worst."], "outcome": "The top is a saddle that was converged on DFT's forces, with a negative curvature along its mode. DFT relaxations from its two sides gave the structures before and after it. Those could stop at 0.05 eV/Å, so either may be a shelf and no true minimum.", "top_above_the_reactants_eV": {"covered": {"rev-vdW-DF2": 1.2, "r²SCAN+rVV10": 1.27, "optB88-vdW": 1.29, "RPBE": 0.99, "range": "0.30 eV, 25% of their mean size (0.09 eV without RPBE)"}, "clean": {"rev-vdW-DF2": 0.86, "r²SCAN+rVV10": 0.93, "optB88-vdW": 0.9, "RPBE": 0.92}}, "top_above_the_free_molecule_eV": {"covered": {"rev-vdW-DF2": -1.07, "r²SCAN+rVV10": -1.12, "optB88-vdW": -1.03, "RPBE": 0.04, "range": "1.16 eV, 142% of their mean size (0.09 eV without RPBE)", "signs": "differ, but only by RPBE's"}, "clean": {"rev-vdW-DF2": -0.87, "r²SCAN+rVV10": -0.98, "optB88-vdW": -0.78, "RPBE": 0.13}}, "top_above_the_products_eV": {"covered": {"rev-vdW-DF2": 0.85, "r²SCAN+rVV10": 0.82, "optB88-vdW": 1.07, "RPBE": 1.56, "range": "0.74 eV, 69% of their mean size (0.25 eV without RPBE)"}, "clean": {"rev-vdW-DF2": 1.6, "r²SCAN+rVV10": 1.74, "optB88-vdW": 1.58, "RPBE": 1.53}}, "reaction_energy_eV": {"covered": {"rev-vdW-DF2": 0.35, "r²SCAN+rVV10": 0.46, "optB88-vdW": 0.22, "RPBE": -0.57, "range": "1.03 eV, 258% of their mean size (0.24 eV without RPBE)", "signs": "differ, but only by RPBE's"}, "clean": {"rev-vdW-DF2": -0.74, "r²SCAN+rVV10": -0.81, "optB88-vdW": -0.68, "RPBE": -0.61}}, "rise_of_the_top_from_the_clean_face_eV": {"rev-vdW-DF2": -0.2, "r²SCAN+rVV10": -0.14, "optB88-vdW": -0.25, "RPBE": -0.09, "range": "0.16 eV, 94% of their mean size (0.11 eV without RPBE)", "signs": "agree"}, "rates": {"about": "By transition-state theory, at kT/h over the highest in free energy of the top and the two sides, with no tunnelling, diffusion or count of equivalent paths. Where two fragments meet, a constant is per site, and is to be multiplied by both coverages. The adsorbate's atoms vibrate harmonically on a rigid slab, with imaginary modes and those under 50 cm⁻¹ raised to that, which understates the entropy of what is loosely bound. They leave out the layer's own vibrations and the entropy of its arrangements.", "°C": [200, 300, 400], "forward": {"rev-vdW-DF2_zero_point_change_to_the_top_eV": -0.27, "rev-vdW-DF2_prefactor_over_the_top_at_300_°C_per_s": "3.2e+13", "log10_rate_constant_per_s": {"rev-vdW-DF2": [3.4, 5.3, 6.6], "r²SCAN+rVV10": [2.7, 4.7, 6.1], "optB88-vdW": [2.5, 4.5, 6.0], "RPBE": [5.7, 7.2, 8.3], "range": [3.2, 2.7, 2.3], "range_without_RPBE": [0.9, 0.8, 0.6]}}, "backward": {"rev-vdW-DF2_zero_point_change_to_the_top_eV": -0.09, "rev-vdW-DF2_prefactor_over_the_top_at_300_°C_per_s": "3.4e+13", "log10_rate_constant_per_s": {"rev-vdW-DF2": [5.3, 6.8, 7.9], "r²SCAN+rVV10": [5.6, 7.1, 8.1], "optB88-vdW": [2.9, 4.9, 6.3], "RPBE": [-2.3, 0.6, 2.6], "range": [7.9, 6.5, 5.5], "range_without_RPBE": [2.7, 2.2, 1.8]}}, "from_the_gas": {"about": "Of an ideal gas that is trapped at every collision, and then either leaves or takes this step, on 15 sites a nm². It assumes a free way to where the path begins, which may be a ready hole in the layer, so the real chance may be orders of magnitude lower.", "collisions_per_site_and_s_at_10_Pa": [14000.0, 13000.0, 12000.0], "log10_chance_per_collision_if_the_way_in_is_free": {"rev-vdW-DF2": [0.0, 0.0, 0.0], "r²SCAN+rVV10": [0.0, 0.0, 0.0], "optB88-vdW": [0.0, 0.0, 0.0], "RPBE": [-3.5, -3.5, -3.6], "range": [3.5, 3.5, 3.6], "range_without_RPBE": [0.0, 0.0, 0.0]}}}, "in_rev-vdW-DF2": {"apart": {"N2H4*": "N to 1 Ru (×2)", "H*": "H to 3 Ru", "NH2NH*": "N to 2 Ru; N to 1 Ru"}, "along_the_path": {"before": {"eV_against_the_top_on_the_structures_mesh": -0.88, "parting_N1–H3_Å": 1.02, "bonded": "N to 1 Ru (×2)"}, "top": {"eV_against_the_top_on_the_structures_mesh": 0.0, "parting_N1–H3_Å": 1.41, "bonded": "N to 1 Ru (×2); H to 1 Ru"}, "after": {"eV_against_the_top_on_the_structures_mesh": -0.56, "parting_N1–H3_Å": 2.23, "bonded": "N to 1 Ru (×2); H to 3 Ru"}}, "at_the_top": {"bonds_to_the_slab_Å": {"N1–Ru(s)": [2.19], "H3–Ru(s)": [1.92], "N4–Ru(s)": [2.13]}, "own_bonds_Å": {"N1–H2": 1.03, "N1–N4": 1.44, "N4–H5": 1.03, "N4–H6": 1.03}, "bader_charge_e": -0.04, "bader_charges_e": {"N1": -0.69, "H2": 0.38, "H3": 0.13, "N4": -0.71, "H5": 0.43, "H6": 0.42}, "work_function_eV": {"the_layer_alone": 3.63, "with_it": 3.29}, "wavenumbers_cm-1": "1305i 155 205 231 309 433 547 694 740 915 1043 1071 1162 1330 1564 3202 3289 3328", "to_the_nearest_spectators_Å": ["H6–O(l) 2.10", "H5–O(l) 2.16", "N1–H(l) 2.39"], "structure_Å": "N1 0.00 0.00 1.95; H2 -0.41 -0.74 2.53; H3 1.19 0.13 1.21; N4 -0.88 1.14 1.90; H5 -1.81 0.90 2.29; H6 -0.48 1.97 2.36; Ru(s) 0.11 -0.76 -0.10; Ru(s) -1.19 1.55 -0.17; O(l) -0.07 3.99 1.95; O(l) -2.61 -1.08 2.00; H(l) 2.01 -0.95 2.84"}}, "notes": ["Some of the clean face's values are from a cell of another width."], "doubts": ["The barrier to getting through the layer from the gas has no estimate here, and may be what limits this step."], "run_times": ["a search for a fragment's layers with the learned potential PET-MAD (226 atoms): 8,138 s on 16 vCPUs (AMD EPYC).", "anneals by molecular dynamics, and relaxations with a learned potential, and not DFT (156 atoms): 108 s on one shared H100.", "relaxations with a learned potential, and not DFT (156 atoms): 3 s on one shared H100.", "rev-vdW-DF2 relaxation of a slab in our DFT code, 4 runs (156 atoms): 301 to 1,219 s each on 16 vCPUs (AMD EPYC).", "a run of our DFT code that needed more memory (156 atoms): 382 s on 16 vCPUs (AMD EPYC).", "rev-vdW-DF2 single point on a slab in our DFT code, with a search for lower electronic states (156 atoms): 546 s on 32 vCPUs (AMD EPYC).", "a search for a fragment's poses with the learned potential PET-MAD (106 atoms): 143 s on 16 vCPUs (AMD EPYC).", "a search for a step's saddles with the learned potential PET-MAD, 2 runs (106 to 162 atoms): 1,766 to 5,645 s each on 16 vCPUs (Intel Xeon).", "a search for a fragment's poses among spectators with the learned potential PET-MAD (162 atoms): 1,755 s on 16 vCPUs (Intel Xeon).", "rev-vdW-DF2 search for a saddle and its ends in our DFT code, with the learned potential PET-MAD choosing the steps (162 atoms): 2,434 s on 16 vCPUs (Intel Xeon).", "rev-vdW-DF2 single point on a slab in our DFT code, with a search for lower electronic states, 3 runs (156 to 162 atoms): 96 to 2,061 s each on 16 vCPUs (AMD EPYC, Intel Xeon).", "r²SCAN+rVV10 single point on a slab in our DFT code, with a search for lower electronic states, 2 runs (156 to 162 atoms): 575 to 642 s each on 16 vCPUs (AMD EPYC, Intel Xeon).", "optB88-vdW single point on a slab in our DFT code, with a search for lower electronic states, 2 runs (156 to 162 atoms): 174 to 384 s each on 16 vCPUs (AMD EPYC, Intel Xeon).", "RPBE single point on a slab in our DFT code, with a search for lower electronic states, 2 runs (156 to 162 atoms): 92 to 143 s each on 16 vCPUs (AMD EPYC).", "rev-vdW-DF2 force constants of an adsorbate by finite differences in our DFT code (162 atoms): 1,887 s on 16 vCPUs (AMD EPYC)."]}